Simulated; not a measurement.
{"formula": "Nd4InSbS9", "space_group": "P4_32_12", "property": "relaxed structure and ground state", "method": {"name": "PBE+D3", "program": "our DFT code", "in_general": "The crystal is relaxed with density functional theory in our DFT code, a plane-wave PAW code, using PBE+D3, with spin. That is PBE, a GGA functional, with the D3(BJ) correction for dispersion forces. DFT starts from a learned potential's guess (PET-MAD or PET-OMat) where that lies near the starting structure, and from the starting structure too where the guess goes far. A few collinear magnetic orders are tried wherever a moment survives, and the relaxation keeps the starting symmetry unless such an order lowers it. All this is at 0 K, for perfectly ordered crystals, without zero-point energy, spin–orbit coupling or a Hubbard U.", "caveats": ["Holding 4f in the core can leave false steps in formation energy against La and Lu, which keep it in the valence. We haven't measured them in PBE+D3. A frozen 4f shell overstates the lanthanides' contraction. In our r²SCAN tests against measured cells, insulators' volumes were typically 2% too large with Pr or Nd and 1 to 2% too small with Dy to Tm, against 0.5% too large with Y, La or Lu.", "Our PAW files hold the 4f electrons of Nd in the core, as those of a trivalent ion, so its 4f moments and levels are left out unless a method treats that shell by name."]}, "notes": ["Nd is calculated as trivalent, with its 4f electrons held in the core, so their moment and levels are left out. Its PAW file is pslibrary's, regenerated by Quantum ESPRESSO 7.5's atomic code with an added f projector that was set by agreement with VASP.", "Holding 4f in the core can leave false steps in formation energy against La and Lu, which keep it in the valence. We haven't measured them in PBE+D3. A frozen 4f shell overstates the lanthanides' contraction. In our r²SCAN tests against measured cells, insulators' volumes were typically 2% too large with Pr or Nd and 1 to 2% too small with Dy to Tm, against 0.5% too large with Y, La or Lu."], "values": {"volume_Å3_per_atom": 23.47, "density_g_per_cm3": 5.2, "formation_energy_eV_per_atom": -1.613, "band_gap_eV": 2.13, "least_direct_gap_eV": 2.14, "magnetic_order_without_4f_moments": "none"}, "structure": {"cell": {"a": 10.061, "c": 27.819}, "sites": [["Nd", "8b", 0.0016, 0.2324, 0.3002], ["Nd", "8b", 0.0112, 0.3499, 0.4467], ["Nd", "8b", 0.0569, 0.7277, 0.5923], ["Nd", "8b", 0.0602, 0.2763, 0.5877], ["In", "8b", 0.0131, 0.7966, 0.4536], ["Sb", "8b", 0.0083, 0.1438, 0.8062], ["S", "4a", 0.1974, 0.1974, 0], ["S", "4a", 0.8185, 0.8185, 0], ["S", "8b", 0.0024, 0.4954, 0.7807], ["S", "8b", 0.0035, 0.6022, 0.4003], ["S", "8b", 0.0051, 0.9903, 0.3978], ["S", "8b", 0.0101, 0.1793, 0.7118], ["S", "8b", 0.0203, 0.8106, 0.6997], ["S", "8b", 0.1768, 0.7017, 0.8732], ["S", "8b", 0.1921, 0.2985, 0.3716], ["S", "8b", 0.1995, 0.7915, 0.9935]], "relaxed_in": "PBE+D3", "starting_structure": "a measured one from the Crystallography Open Database", "before_relaxation": {"space_group": "P4_32_12", "cell": {"a": 10.072, "c": 27.829}, "sites": [["Nd", "8b", 0.0016, 0.233, 0.3007], ["Nd", "8b", 0.0103, 0.3494, 0.4472], ["Nd", "8b", 0.0562, 0.7277, 0.5924], ["Nd", "8b", 0.0597, 0.2756, 0.5883], ["In", "8b", 0.013, 0.7957, 0.4531], ["Sb", "8b", 0.0092, 0.1414, 0.8054], ["S", "4a", 0.193, 0.193, 0], ["S", "4a", 0.8165, 0.8165, 0], ["S", "8b", 0.001, 0.4967, 0.7814], ["S", "8b", 0.0036, 0.6021, 0.401], ["S", "8b", 0.0047, 0.9904, 0.3989], ["S", "8b", 0.0099, 0.1771, 0.7112], ["S", "8b", 0.02, 0.812, 0.7003], ["S", "8b", 0.1766, 0.7015, 0.8736], ["S", "8b", 0.1899, 0.2981, 0.372], ["S", "8b", 0.1975, 0.7934, 0.9943]]}}, "measured": ["The calculation began from the structure of COD 4117408 (Zhao et al., Journal of the American Chemical Society, 2012, doi:10.1021/ja2109008)."], "notes_on_the_results": {"notes": ["Relaxed Nd₄InSbS₉: space group P4_32_12, 120 atoms in the primitive cell, 23.47 Å³ per atom, 5.20 g/cm³", "Neighbours: Nd1 has 8 S (6 at 2.79 to 2.88 and 2 at 3.38 to 3.44 Å) [1 more S at 3.65 Å]. Nd2 and Nd4 have 7 S (6 at 2.78 to 2.89 and 1 at 3.53 to 3.62 Å) [1 more S at 3.66 to 3.76 Å]. Nd3 has 8 S (7 at 2.78 to 3.12 and 1 at 3.70 Å). In has 4 S (2 at 2.46, 1 at 2.48 and 1 at 2.49 Å) [InS₄ tetrahedron, angles 104 to 114°]. Sb has 4 S at 2.46 to 2.89 Å [SbS₄, all to one side, with angles of 77 to 160°]. S1 has 2 In at 2.48 Å (108° apart) and 4 Nd (2 at 3.44 and 2 at 3.70 Å). S2 has 4 Nd (2 at 2.83 and 2 at 2.89 Å). S3 and S9 have 4 Nd at 2.78 to 2.89 Å. S4 has 1 In at 2.46 Å and 3 Nd (2 at 2.85 and 1 at 2.87 Å). S5 has 1 In at 2.49 Å, 2 Nd at 2.85 and 2.88 Å and 1 Sb at 2.89 Å. S6 has 2 Sb at 2.49 and 2.65 Å and 3 Nd (1 at 2.88, 1 at 3.53 and 1 at 3.62 Å). S7 has 1 Sb at 2.46 Å and 3 Nd (1 at 2.84, 1 at 2.87 and 1 at 3.12 Å). S8 has 4 Nd (1 at 2.78, 2 at 2.79 and 1 at 2.83 Å). S10 has 1 In at 2.46 Å and 3 Nd (1 at 2.87, 1 at 2.93 and 1 at 3.38 Å). The shortest Nd–Sb distance is 3.79 Å, Sb–Sb 3.80 Å and Nd–In 3.92 Å.", "Formation energy: −1.613 eV per atom, from double hcp Nd (space group P6_3/mmc), fcc In (space group Fm-3m, not its usual form), rhombohedral Sb (space group R-3m) and orthorhombic S₈ (space group Fddd).", "Magnetism: no moments survive from a start with parallel spins. Nd's 4f moment is left out, since its 4f electrons are held in the core.", "Band gap (PBE+D3): 2.13 eV, indirect, from Γ to M. The least direct gap is 2.14 eV, at Γ."]}, "run_times": {"this_calculation": ["The learned potential PET-OMat, first guess at the structure, which DFT may not use (120 atoms): 18 s on 4 vCPUs (Intel Xeon).", "Our DFT code, PBE+D3 single point, 2 runs (120 atoms): 3.8 min (9 k-points, spin-polarised) and 5.3 min (16 k-points) on 16 vCPUs.", "Our DFT code, PBE+D3 relaxation (120 atoms, 9 k-points, 9 steps): 51 min on 16 vCPUs (Intel Xeon).", "Our DFT code, PBE+D3 single point with band energies, 2 runs (120 atoms, 9 k-points): 23 min (bands at 20 k-points) and 29 min (bands at 26 k-points) on 16 vCPUs (Intel Xeon).", "s-dftd3, D3 dispersion energies at several volumes (120 atoms): 2 s on 4 vCPUs (AMD EPYC).", "Together these used 30 vCPU-hours."]}}